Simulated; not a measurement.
{"formula": "Cu2ICl", "space_group": "I-42d", "property": "effective masses", "method": {"name": "r²SCAN without spin–orbit coupling or phonons, as the bare bands' conductivity masses, averaged over each edge's carriers at 300 K", "program": "The DFT code and BoltzTraP2 26.3.1"}, "notes": ["A carrier's mass is the harmonic mean over directions.", "The distance to the next band is the least at one k-point, among the states within 0.1 eV of the edge.", "Spin–orbit coupling on its heavy atoms can change the masses markedly.", "The remaining notes are on the crystal's structure and ground state.", "r²SCAN binds monovalent Cu in halides too weakly against divalent Cu and the metal, by 0.3 to 0.5 eV for each Cu atom in our tests against measurement. So it makes the real CuCl, CuBr and CuI unstable, and halides with less Cu too stable.", "r²SCAN puts Cu's and Ag's filled d levels too high, so such a compound's gap is typically 1 to 2 eV too narrow, and can close."], "caution": "Some of these results are doubtful; see the notes after them.", "structure": {"cell": {"a": 5.645, "c": 11.58}, "sites": [["Cu", "8d", 0.2868, 0.25, 0.125], ["I", "4a", 0, 0, 0], ["Cl", "4b", 0, 0, 0.5]], "relaxed_in": "r²SCAN", "starting_structure": "a calculated one from the Alexandria database"}, "values": {"electron_mass_mₑ": 0.23, "electron_density_of_states_mass_mₑ": 0.23, "effective_density_of_conduction_states_at_300_K_per_cm3": 2.7e+18, "conduction_bottom_at": "Γ", "distance_to_the_next_conduction_band_eV": 1.88, "hole_mass_mₑ": 1.4, "hole_masses_by_direction_mₑ": {"in the ab plane": 1.4, "along c": 1.5}, "hole_density_of_states_mass_mₑ": 3.4, "effective_density_of_valence_states_at_300_K_per_cm3": 1.6e+20, "valence_top_at": "Γ", "distance_to_the_next_valence_band_eV": 0.0}, "ground_state": {"method": "r²SCAN", "program": "dft", "energy_above_hull_meV_per_atom": 55, "magnetic_order": "none"}, "notes_on_the_results": {"notes": ["The gap of these bands, 1.35 eV, is well under HSE06's with spin–orbit coupling, 2.44, so a light band's mass is probably too light."], "on_the_method": {"known_error": "These bands' gap is far from HSE06's, which our tests don't cover, and a light band's mass can then be off by a factor of two or more."}}, "run_times": {"this_property": ["r²SCAN single point with band energies, 3 runs (8 atoms, 75 k-points): from 9 s (bands at 1 k-point) to 66 s (bands at 90 k-points) on 4 vCPUs (Intel Xeon), summing to 1.7 min.", "r²SCAN single point with band energies, 4 runs (8 atoms, 75 k-points): from 17 s to 34 s (both of those: bands at 320 k-points) on 16 vCPUs (Intel Xeon), summing to 1.8 min.", "BoltzTraP2, band interpolation and Boltzmann transport (8 atoms, 4 bands, 516 irreducible k-points): 12 s on 4 vCPUs (Intel Xeon).", "Together these used 36 vCPU-minutes."]}}